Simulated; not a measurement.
{"formula": "CsKRhF6", "space_group": "P312", "property": "relaxed structure and formation energy", "method": {"name": "r²SCAN", "program": "dft", "known_error": "On oxides and halides in our tests, it missed measured formation enthalpies by 0.07 eV per atom and volumes by 1% on average. Its competing phases and elements may have used any of our builds. Put on one zero, their energies agreed within 0.13 meV per atom in nine of ten, but about one magnetic run in fifty ended in another state."}, "notes": ["A learned potential took the relaxation's first steps, and DFT finished it. No distortion of lower symmetry was looked for, except any that an order of spins or orbitals brings, so the crystal may be unstable against one.", "The hull is built from a list of measured and predicted phases of these elements, in the same method. Most of those were relaxed by a learned potential and then loosely by DFT, which in a few left the potential's cell as it was.", "In our tests the cohesive energies of 22 transition metals missed by 0.4 eV per atom on average, and a compound carries its elements' errors in proportion.", "The formation energy is relative to bcc Cs, bcc K, fcc Rh and F₂ molecules.", "Our list of phases has no other structure of this formula, so none was compared.", "The calculation leaves out spin–orbit coupling, which is strong on Rh, and can change or remove the moments, and with them the order and any gap.", "r²SCAN can choose the wrong magnetic order, or give one to a crystal that really has none."], "caution": "Some of these results are doubtful; see the notes after them.", "structure": {"cell": {"a": 6.256, "c": 5.872}, "sites": [["Cs", "1a", 0, 0, 0], ["K", "1d", "1/3", "2/3", 0.5], ["Rh", "1f", "2/3", "1/3", 0.5], ["F", "6l", 0.4157, 0.081, 0.6878]], "relaxed_in": "r²SCAN", "before_relaxation": {"source": "a calculated one from the Alexandria database", "space_group": "P312", "cell": {"a": 6.369, "c": 5.777}, "sites": [["Cs", "1a", 0, 0, 0], ["K", "1d", "1/3", "2/3", 0.5], ["Rh", "1f", "2/3", "1/3", 0.5], ["F", "6l", 0.4152, 0.0794, 0.6928]]}}, "values": {"formation_energy_eV_per_atom": -2.412, "energy_above_hull_meV_per_atom": 54, "cohesive_energy_eV_per_atom": 3.77, "band_gap_eV": 0.51, "gap_is_direct": false, "least_direct_gap_eV": 0.52, "density_g_per_cm3": 3.25, "volume_Å3_per_atom": 22.11, "magnetic_order": "ferromagnetic", "kind_of_order_is_decided_in_this_method": false, "net_moment_μB_per_formula_unit": 1.0, "dimensions_of_bonding": 3, "is_polar": false, "nearest_neighbours_Å": {"Rh–F": 1.92, "K–F": 2.62, "Cs–F": 3.01}, "neighbours": {"Cs": "6 F at 3.01 Å [CsF₆ octahedron, angles 83 to 106°]", "K": "6 F at 2.62 Å", "Rh": "6 F at 1.92 Å [RhF₆ octahedron]", "F": "1 Rh at 1.92 Å, 1 K at 2.62 Å and 1 Cs at 3.01 Å"}, "shortest_distances_of_other_pairs_Å": {"K–Rh": 3.61}, "lowest_mixture_of_other_formulas": [{"formula": "Cs2RhF6", "space_group": "P-3m1", "share_of_atoms": 0.5, "formation_energy_eV_per_atom": -2.474, "structure_is_from": "the Materials Project"}, {"formula": "K2RhF6", "space_group": "P-3m1", "share_of_atoms": 0.5, "formation_energy_eV_per_atom": -2.457, "structure_is_from": "the Materials Project"}], "energy_above_that_mixture_meV_per_atom": 54}, "notes_on_the_results": {"notes": ["Another state ties with parallel spins, which are shown by convention.", "The lowest orders that were compared lie within 1 meV per magnetic atom of each other, so in this method the crystal would order only below about 10 K, if at all, unless other pairs of spins couple more strongly.", "The magnetic order is undecided, since the lowest states are too close to rank with confidence.", "The gap depends on the order: in r²SCAN and on the same k-points, another state, with opposed spins and no net moment, has a gap that is 0.07 eV wider.", "The band gap is indirect, from M to Γ. Both edges of the gap belong to the minority spin. The least direct gap within one spin lies at a point near k = (0, 0, 0.07). Here k is in the reciprocal axes of the conventional cell.", "Without a U, the gap in r²SCAN of a compound with moments on an open d shell can be several times too narrow."]}, "run_times": {"relaxation_and_ground_state": ["The learned potential PET-MAD, first guess at the structure, which DFT may not use (9 atoms): 21 s on 4 vCPUs (AMD EPYC).", "r²SCAN single point, 9 runs: from 10 s (9 atoms, 5×5×5 k-mesh, light settings) to 40 s (9 atoms, 252 k-points, spin-polarised) on 4 vCPUs (Intel Xeon), summing to 3.8 min.", "r²SCAN single point, 3 runs (18 atoms, spin-polarised): from 17 s (90 k-points, light settings) to 32 s (144 k-points) on 16 vCPUs (Intel Xeon), summing to 67 s.", "r²SCAN relaxation (9 atoms, 5×5×5 k-mesh, spin-polarised, 6 steps): 15 s on 16 vCPUs (Intel Xeon).", "r²SCAN single point with band energies, 2 runs (9 atoms, 288 k-points, spin-polarised): 20 s (bands at 28 k-points) and 28 s (bands at 107 k-points) on 16 vCPUs (Intel Xeon).", "Together these used 51 vCPU-minutes."]}}